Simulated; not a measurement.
{"formula": "Cs2KInH6", "space_group": "Fm-3m", "property": "spin–orbit splittings at the band edges", "method": {"name": "r²SCAN with spin–orbit coupling", "program": "dft", "known_error": "In our tests on 11 semiconductors with no atom heavier than tellurium, r²SCAN's split-off energies were typically 5% under the measured ones (in Carrier and Wei, arXiv:cond-mat/0403409), while its gaps are usually too narrow, and its spin splittings have had only one test against measurement (Sakano et al., arXiv:1205.3005)."}, "notes": ["The bands, and so the gap, were made self-consistent with spin–orbit coupling, with no atom moved.", "The crystal has an inversion, which with time reversal keeps every level twofold, so no band's spins are split.", "The remaining notes are on the crystal's structure and ground state.", "The gap in r²SCAN is typically 20 to 30% too narrow, by our tests."], "values": {"r²SCAN_gap_without_the_coupling_eV": 2.51, "r²SCAN_gap_with_the_coupling_eV": 2.51, "valence_top_at": "W", "conduction_bottom_at": "Γ", "valence_spin_splitting_meV": 0, "valence_spin_splitting_coefficient_α_eV_Å": 0, "conduction_spin_splitting_meV": 0, "conduction_spin_splitting_coefficient_α_eV_Å": 0}, "structure": {"cell": {"a": 9.163}, "sites": [["Cs", "8c", 0.25, 0.25, 0.25], ["K", "4a", 0, 0, 0], ["In", "4b", 0.5, 0.5, 0.5], ["H", "24e", 0.2859, 0, 0]], "relaxed_in": "r²SCAN", "starting_structure": "a calculated one from the Alexandria database"}, "ground_state": {"method": "r²SCAN", "program": "dft", "energy_above_hull_meV_per_atom": 0, "magnetic_order": "none"}, "notes_on_the_results": {"notes": ["Without the coupling, neither edge is a threefold level that lies clear of the other bands, so no split-off energy is given."]}, "run_times": {"this_property": ["r²SCAN+SOC single point with band energies (10 atoms, 4×4×4 k-mesh, with a search for the band edges over many further k-points): 6 s on 16 vCPUs (Intel Xeon)."]}}